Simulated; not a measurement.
{"formula": "MgZnO2", "space_group": "I-42d", "property": "refractive index and optical absorption", "method": {"name": "r²SCAN by independent particles, moved to HSE06's gap, without excitons, local fields, phonons or spin–orbit coupling", "program": "dft", "known_error": "In our tests on 54 crystals with direct gaps over 1.2 eV, it missed the refractive index measured below the gap by 3% on average, while Abbe numbers were about a quarter too high, and absorption near the edge was often only half the measured."}, "notes": ["The onsets share the error of HSE06's gap. In our tests on 31 oxides and halides of Zn, Cd, Ga, In, Ge, Sn or Sb, HSE06's gap was nearly always narrower than the measured one, by 0.55 eV on average.", "The remaining notes are on the crystal's structure and ground state.", "The gap in r²SCAN is typically 20 to 30% too narrow, by our tests."], "caution": "The crystal's structure or ground state is in some doubt; see the notes after the results.", "structure": {"cell": {"a": 4.541, "c": 9.161}, "sites": [["Mg", "4a", 0, 0, 0], ["Zn", "4b", 0, 0, 0.5], ["O", "8d", 0.2472, 0.25, 0.125]], "relaxed_in": "r²SCAN", "starting_structure": "a calculated one from the Alexandria database"}, "values": {"refractive_index_at_long_wavelengths": 1.78, "electronic_permittivity": 3.15, "refractive_index_at_589_nm": 1.81, "birefringence_at_long_wavelengths": 0.003, "birefringence_at_589_nm": 0.004, "abbe_number": 27, "onset_of_direct_absorption_at_1_per_μm_eV": 3.79, "onset_above_band_gap_eV": 0.04, "onset_of_direct_absorption_at_10_per_μm_eV": 4.41, "direct_absorption_at_589_nm_per_μm": 0, "efficiency_of_an_ideal_solar_cell_0.5_μm_thick_by_direct_absorption_percent": 0.3}, "ground_state": {"method": "r²SCAN", "program": "dft", "energy_above_hull_meV_per_atom": 69, "magnetic_order": "none"}, "notes_on_the_results": {"notes": ["Every transition is moved up by 1.19 eV, which makes the least direct gap 3.75 eV, as in HSE06. That is also its band gap.", "The transition across r²SCAN's least direct gap, at Γ, is allowed: its Kane energy 2|p|²/m is 1.83 eV, as a mean over polarisations (0.00 across c and 5.5 along c). Another strong transition lies only 0.06 eV higher, and isn't counted.", "The polarisations' onsets lie close together: their spread, from where one reaches 1 per μm to where all do, is 0.06 eV.", "Up to 11 eV, the mean ε₂, smoothed, has a peak of 3.5 at 9.9 eV.", "The remaining notes are on the crystal's structure and ground state.", "Another structure of this formula, one from the Materials Project in space group R-3m, lies 19 meV per atom below the crystal."]}, "run_times": {"this_property": ["HSE06 single point with band energies (8 atoms, 5×5×5 k-mesh, bands at 3 k-points): 19 s on 16 vCPUs (AMD EPYC).", "r²SCAN single point with independent-particle optics, 2 runs (8 atoms, 200 k-points): 9 s (1 k-point for the optics, 13 empty bands) and 84 s (23 empty bands) on 4 vCPUs (AMD EPYC).", "Together these used 11 vCPU-minutes."]}}